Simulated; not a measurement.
{"formula": "NaEuGdH6", "space_group": "P3", "property": "magnetocrystalline anisotropy and orbital moments", "method": {"name": "r²SCAN with spin–orbit coupling, by second variation with a local stand-in for r²SCAN's exchange–correlation kernel in the spins' response", "program": "dft", "known_error": "On insulators of Gd and Eu in our tests, the results that passed our checks missed the measured anisotropy by up to 0.4 meV for each such atom."}, "notes": ["These values belong to the calculated collinear order, which may well not be the real one, and another order would have others.", "The finest k-mesh has 1,296 points, with 71 empty bands and a smearing of 0.05 eV.", "The remaining notes are on the crystal's structure and ground state.", "r²SCAN can make the volume of a compound of divalent Eu 5% too small.", "r²SCAN puts europium's filled 4f states too high, so the real gap may be much wider than r²SCAN's.", "r²SCAN can choose the wrong magnetic order, or give one to a crystal that really has none."], "caution": "The crystal's structure or ground state is in some doubt; see the notes after the results.", "structure": {"cell": {"a": 5.945, "c": 3.599}, "sites": [["Na", "1a", 0, 0, 0], ["Eu", "1b", "1/3", "2/3", 0.167], ["Gd", "1c", "2/3", "1/3", 0.6551], ["H", "3d", 0.0663, 0.687, 0.6645], ["H", "3d", 0.4183, 0.1042, 0.1548]], "relaxed_in": "r²SCAN", "starting_structure": "a calculated one, made by putting other elements into a structure from the Materials Project or the Crystallography Open Database and relaxing it with the learned potential PET-OMat"}, "values": {"anisotropy_constant_MJ_per_m3": null}, "ground_state": {"method": "r²SCAN", "program": "dft", "energy_above_hull_meV_per_atom": 0, "magnetic_order": "ferromagnetic", "kind_of_order_is_decided_in_this_method": false}, "notes_on_the_results": {"notes": ["None of the figures below is given as a value, since in r²SCAN Eu's f shell has an orbital moment of 0.15 μB against its spin, so it isn't just half filled, and semilocal functionals misjudge f levels that lie so near the Fermi level.", "Spin–orbit coupling is added to the collinear state by second variation. In r²SCAN the spin moments within atomic spheres are Eu 6.59, Gd 6.88 μB. The net spin moment gives μ₀M = 1.48 T. The magnetic atoms are taken to be those of Eu and Gd. Without spin–orbit coupling, and on a rough k-mesh, the gap is about 0.4 eV.", "The spins come out lying in the plane at right angles to c. Along c they cost 0.396 meV per magnetic atom more, so K = −1.15 MJ/m³, to within about 0.09 from the k-points and their smearing.", "Orbital moments within atomic spheres, in second variation, with the spins along c and then along a, and positive where parallel to the atom's spin: Eu −0.113 and −0.145; Gd −0.003 and 0.000 μB.", "Nor is the anisotropy settled, since in a self-consistent run the spins turn away from a direction that was to be compared, as no symmetry holds them to it. Second variation alone doesn't have that trouble.", "The remaining notes are on the crystal's structure and ground state.", "The magnetic order is undecided, since the lowest states are too close to rank with confidence.", "The gap depends on the order: in r²SCAN and on the same k-points, another state, with a net moment of 7.0 μB per formula unit, has a gap that is 0.06 eV wider."]}, "run_times": {"this_property": ["r²SCAN single point with force-theorem magnetic anisotropy (9 atoms, 162 k-points, spin-polarised): 1.8 min on 4 vCPUs (Intel Xeon).", "r²SCAN single point with force-theorem magnetic anisotropy (9 atoms, 162 k-points, 1,296-point k-mesh for the non-self-consistent bands, spin-polarised): 75 s on 16 vCPUs (Intel Xeon).", "pymatgen, Ewald sums of magnetic dipoles: 1 s on 4 vCPUs (AMD EPYC).", "r²SCAN+SOC single point, stopped by an error (9 atoms, 162 k-points): 18 min on 16 vCPUs (Intel Xeon).", "r²SCAN+SOC single point, 5 runs (9 atoms): from 35 s to 73 min (both of those: 162 k-points) on 16 vCPUs, summing to 2.0 h.", "Together these used 38 vCPU-hours."]}}